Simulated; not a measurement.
{"formula": "BiTe2", "space_group": "C2/m", "property": "dielectric response", "method": {"name": "r²SCAN perturbation theory for the field, and r²SCAN+rVV10 finite displacements for the vibrations, at 0 K", "program": "dft", "known_error": "In our tests of r²SCAN on salts of Pb or Bi, without spin–orbit coupling, the static permittivity was typically 17% from the measured one and up to 68% (12 crystals), and the electronic permittivity was typically 26% too low where it was over 10 (6 crystals)."}, "notes": ["The indices and the reflectance, at normal incidence, hold well below the gap and above the vibrations, and the polarisability is by Clausius and Mossotti's relation. A single permittivity is a mean over directions, and the single index and the reflectance follow from the mean electronic permittivity. The principal indices are listed lowest first, and the birefringence is their spread.", "Tensors have x along a and y in the plane of a and b, and a Born tensor is that of the atom at its site's listed position, with a row for each direction of the field. An element's sites are numbered in the structure's order.", "The listed frequencies are harmonic, at Γ and transverse, with each degenerate set given once. Stability away from Γ wasn't calculated.", "The remaining notes are on the crystal's structure and ground state.", "Without spin–orbit coupling, the gap in r²SCAN+rVV10 of a compound of Pb, Bi or Po can be far wider than the real one, as it is in PbTe and Bi₂Te₃.", "With spin–orbit coupling a gap in r²SCAN+rVV10 is usually too narrow, so it needn't be nearer the real one than the gap without."], "caution": "Some of these results are doubtful; see the notes after them.", "values": {"static_permittivity": 57.0, "electronic_permittivity": 21.2, "ionic_permittivity": 35.8, "refractive_index": 4.6, "principal_refractive_indices": [3.679, 4.948, 5.056], "birefringence": 1.378, "reflectance_below_the_gap": 0.414, "electronic_polarisability_Å3_per_formula_unit": 21.9, "static_permittivity_tensor": [[40.4, 0, 1.8], [0, 112, 0], [1.8, 0, 18.9]], "electronic_permittivity_tensor": [[24.5, 0, 0.2], [0, 25.6, 0], [0.2, 0, 13.5]], "born_charges_e": [{"site": "Bi1", "mean": 5.1, "tensor": [[5.23, 0, -0.69], [0, 7.76, 0], [-0.48, 0, 2.3]]}, {"site": "Bi2", "mean": 5.13, "tensor": [[5.01, 0, 0.56], [0, 7.35, 0], [0.42, 0, 3.01]]}, {"site": "Te1", "mean": -3.02, "tensor": [[-3.64, 0, -0.22], [0, -3.84, 0], [-0.66, 0, -1.59]]}, {"site": "Te2", "mean": -3.18, "tensor": [[-3.23, 0, 0.68], [0, -5.02, 0], [1.22, 0, -1.3]]}, {"site": "Te3", "mean": -1.85, "tensor": [[-1.51, 0, 1.72], [0, -3.09, 0], [0.57, 0, -0.96]]}, {"site": "Te4", "mean": -2.17, "tensor": [[-1.87, 0, -2.05], [0, -3.17, 0], [-1.06, 0, -1.47]]}], "infrared_active_frequencies_cm-1": [16, 20, 43, 50, 53, 63, 63, 85, 90, 94, 103, 106, 108, 142, 149], "permittivity_that_each_adds": [0.69, 1.09, 1.18, 22.5, 0.02, 5.37, 0.11, 0.14, 0.01, 1.56, 0.03, 2.13, 0.74, 0.23, 0.01], "other_optical_frequencies_cm-1": [25, 29, 39, 43, 64, 66, 77, 78, 95, 99, 105, 110, 112, 113, 142, 147, 171, 176], "highest_polar_longitudinal_frequency_cm-1": 149}, "structure": {"cell": {"a": 18.362, "b": 4.422, "c": 13.193, "beta": 128.14}, "sites": [["Bi", "4i", 0.1164, 0, 0.4045], ["Bi", "4i", 0.1969, 0, 0.0854], ["Te", "4i", 0.1542, 0, 0.8325], ["Te", "4i", 0.2954, 0, 0.6616], ["Te", "4i", 0.4082, 0, 0.4494], ["Te", "4i", 0.4624, 0, 0.0645]], "relaxed_in": "r²SCAN+rVV10", "starting_structure": "a guess, made by putting other elements into another crystal's structure, and relaxing or resizing it with learned potentials"}, "ground_state": {"method": "r²SCAN+rVV10", "program": "dft", "energy_above_hull_meV_per_atom": 47, "magnetic_order": "none"}, "notes_on_the_results": {"notes": ["Light that passes straight through the layers has indices of 4.948 and 5.056, which differ by 0.108. The least direct gap is only 0.52 eV in r²SCAN+rVV10, whose gaps are usually too narrow, and spin–orbit coupling is left out, so the electronic permittivity and the figures that follow from it may be far off.", "For a field straight across the layers the static permittivity is 18.9. Of the 35.8 that the ions add to the mean permittivity, 22.5 comes from the vibration at 50 cm⁻¹ (kinetic energy 55% Bi and 45% Te) and 5.37 from that at 63 cm⁻¹ (54% Te and 46% Bi). The lowest vibration that adds 0.1 or more is at 16 cm⁻¹ (51% Bi and 49% Te), and adds 0.69. The polar vibrations' mean frequency, weighted by what each adds and taken over inverse squares, is 46 cm⁻¹.", "The lowest optical vibration's kinetic energy is 51% Bi and 49% Te, and the highest one's 100% Te.", "The lowest frequency is too near zero to tell whether the crystal would distort, since for such a vibration a real one under 20 cm⁻¹ can't be told from an imaginary one.", "Spin–orbit coupling closes the gap in r²SCAN+rVV10, so these values, which leave it out, may be far off.", "The structure's symmetry forbids piezoelectricity.", "The remaining notes are on the crystal's structure and ground state.", "Learned potentials relaxed some other structures of this formula and put them higher, and DFT didn't calculate them, so one may still be lower."]}, "run_times": {"this_property": ["r²SCAN+rVV10 finite-difference Γ-point phonons with their ground state (12 atoms, 96 k-points): 3.4 min on 16 vCPUs (AMD EPYC).", "r²SCAN DFPT permittivity and Born charges with their ground state (12 atoms, 96 k-points, 384-point k-mesh for the density and further k-points of its own for the field's response): 6.2 min on 16 vCPUs (AMD EPYC).", "Together these used 2.6 vCPU-hours."]}}